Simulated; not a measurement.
{"formula": "Ti5In2Ga", "space_group": "I4/mmm", "property": "a calculation that gave no result", "of": {"calculation": "the spins' linear response", "settings": {"transition": "Néel", "functional": "r2SCAN"}}, "method": {"name": "the spins' linear response, for the crystal as relaxed in r²SCAN", "program": "dft"}, "notes": ["The remaining notes are on the crystal's structure and ground state.", "r²SCAN can give a metal moments that are too large, or that the real one lacks, and can choose the wrong order."], "caution": "The crystal's structure or ground state is in some doubt; see the notes after the results.", "structure": {"cell": {"a": 4.092, "c": 17.007}, "sites": [["Ti", "2a", 0, 0, 0], ["Ti", "8g", 0, 0.5, 0.1168], ["In", "4e", 0, 0, 0.2492], ["Ga", "2b", 0, 0, 0.5]], "relaxed_in": "r²SCAN", "starting_structure": "a calculated one from the Alexandria database"}, "ground_state": {"method": "r²SCAN", "program": "dft", "energy_above_hull_meV_per_atom": 35, "magnetic_order": "antiferromagnetic", "kind_of_order_is_decided_in_this_method": false}, "notes_on_the_results": {"notes": ["The calculation in r²SCAN gave no ordering temperature. The response couldn't be completed, as happens where a moment dies on the finer mesh or the state is unstable, so there are no values.", "The remaining notes are on the crystal's structure and ground state.", "The magnetic order is undecided, since the lowest states are too close to rank with confidence."]}, "run_times": {"this_calculation": ["r²SCAN single point (16 atoms, 50 k-points, spin-polarised, light settings): 14 s on 4 vCPUs (AMD EPYC).", "r²SCAN single point with exchange couplings, stopped by an error (16 atoms, 288 k-points, spin-polarised): 2.3 min on 16 vCPUs (AMD EPYC).", "Together these used 37 vCPU-minutes."]}}